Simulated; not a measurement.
{"formula": "Ag2GeS3", "space_group": "Cmc2_1", "property": "doping limits", "method": {"name": "r²SCAN supercells of the charged native defects, at one k-point, corrected for their size, and set against HSE06's band edges", "program": "VASP 6.6.1, with our DFT code for the band edges and the permittivity, and pydefect 0.10.1 for the correction", "known_error": "Where two crystals' limits differed by 0.75 eV or more, the one with the lower value had reached the higher measured carrier density in 26 of 26 p-type pairs, mostly against three oxides, and 36 of 47 n-type ones, and in wide gaps the limits can be too hopeful by 0.7 eV or more."}, "notes": ["The limits are from vacancies of Ag, Ge and S; interstitial Ag, Ge and S; the antisites S on Ag, S on Ge, Ag on S, Ge on Ag and Ge on S. Net charges are in brackets, with any spin. With its electrons paired, each is taken at its usual charges, or, if it has none, at growing charges of both signs, up to one that is too great for it, and beyond 4 only as far as its ions' full charges lead. Unpaired electrons are tried where one of those states has a level for them. A listed state needn't be the defect's stable one anywhere in the gap, and at a high charge may include carriers that the host traps beside it. The supercell has 48 atoms, and its images lie 9.5 Å apart. There, at one mean-value k-point, away from Γ, VASP relaxed 51 defect structures with PBEsol, and then, with r²SCAN, each defect's best at each charge that it held. A relaxation stops, often at its first step in the second functional, once it is predicted to gain under 4 meV more in the first or 8 meV in the second, and that gain is counted. One that runs out of steps may have up to 50 meV left. The size correction (after Kumagai and Oba) uses a static permittivity of 9.7 to 11.6 by axis.", "A limit is the Fermi level at which the first of these native defects costs nothing, and says nothing of whether a dopant dissolves or is shallow.", "The remaining notes are on the crystal's structure and ground state.", "r²SCAN puts Cu's and Ag's filled d levels too high, so such a compound's gap is typically 0.6 to 1.1 eV too narrow, and can close."], "caution": "The crystal's structure or ground state is in some doubt; see the notes after the results.", "structure": {"cell": {"a": 11.814, "b": 7.04, "c": 6.451}, "sites": [["Ag", "8b", 0.1549, 0.1475, 0], ["Ge", "4a", 0, 0.3407, 0.4713], ["S", "4a", 0, 0.3592, 0.8348], ["S", "8b", 0.1565, 0.1956, 0.3889]], "relaxed_in": "r²SCAN", "starting_structure": "a calculated one from the Materials Project"}, "values": {"host_band_gap_eV": 1.64, "p_type_limit_above_valence_band_eV": -0.2, "n_type_limit_below_conduction_band_eV": null, "growth_for_these_limits": "the best for each doping"}, "ground_state": {"method": "r²SCAN", "program": "our DFT code", "energy_above_hull_meV_per_atom": 5, "magnetic_order": "none"}, "notes_on_the_results": {"notes": ["Aligned by the mean electrostatic potential, HSE06's valence-band top lies 0.50 eV below r²SCAN's, and its conduction-band bottom 0.21 eV above r²SCAN's, whose gap is 0.93 eV with the supercell's settings. The chemical potentials are bounded by the crystal's competing phases, calculated in our DFT code with r²SCAN at 0 K. Any lower form of its own formula is ignored.", "p-type limit: −0.20 eV, counted from the valence-band top into the gap, and so inside the band. Only with the Fermi level there would interstitial Ag (+) cost nothing. By HSE06's edges that is too near the edge to tell whether p-type doping is hindered. This is in the growth that favours p-type doping most, with chemical potentials, counted from the elements at 0 K, of −0.28 eV for Ag, −1.21 eV for Ge and 0.00 eV for S, in equilibrium with elemental S and solid GeS₂ from the Materials Project.", "In that growth, with the Fermi level at the valence-band top, the formation energies, in the order in which the donors would pin it, are 0.20 eV for interstitial Ag (+), 0.86 eV for Ge on Ag (3+), 1.34 eV for interstitial Ge (2+), 0.74 eV for S on Ag (+), 1.47 eV for Ge on Ag (2+, spin 1/2), 1.04 eV for Ge on Ag (+), 1.17 eV for Ag on S (+), 1.32 eV for S on Ge (+, spin 1/2) and 2.47 eV for interstitial Ge (+, spin 1/2). Where a defect costs more at a greater charge, by these energies it never takes that charge with the Fermi level in the gap. Interstitial Ag (+) has 5 S at 2.65 to 3.04 Å, 4 Ag at 2.78 to 2.91 Å and 2 Ge at 2.89 to 3.07 Å.", "n-type limit: not settled, since the whole cell rearranged around Ag on S (3−), which might pin first. The structures that did settle put it at 0.17 eV or more, counted from the conduction-band bottom into the gap. With the Fermi level at that value, the Ag vacancy (−) costs nothing. This is with chemical potentials, counted from the elements at 0 K, of 0.00 eV for Ag, −0.09 eV for Ge and −0.56 eV for S, in equilibrium with elemental Ag and solid Ag₁₀Ge₃S₁₁ (structure by analogy).", "In that growth, with the Fermi level at the conduction-band bottom, the formation energies, in the order in which the acceptors would pin it, are −0.17 eV for the Ag vacancy (−), 0.79 eV for the S vacancy (2−), 0.90 eV for Ge on S (2−), 2.81 eV for the Ge vacancy (4−), 0.72 eV for Ge on S (−, spin 1/2), 2.28 eV for the Ge vacancy (3−, spin 1/2), 1.85 eV for interstitial S (2−), 0.97 eV for the S vacancy (−, spin 1/2), 0.98 eV for Ag on S (−) and 2.28 eV for interstitial S (−, spin 1/2). Where a defect costs more at a greater charge, by these energies it never takes that charge with the Fermi level in the gap. Around the Ag vacancy (−), its 4 nearest S (at first 2.52 to 2.59 Å away) move about 0.15 Å inwards.", "The S vacancy (2+), the S vacancy (+), interstitial Ge (4+), interstitial Ge (3+), S on Ag (3+), S on Ag (2+), S on Ge (2+), Ag on S (3+) and Ag on S (2+) are left out, since each doesn't hold that charge here, and takes electrons from the valence band or from distant atoms. Ag on S (2−) is left out, since it doesn't hold that charge here, and gives electrons to the conduction band or to distant atoms. Whether a defect holds a charge was tested only in PBEsol or r²SCAN, so a state that is left out might be held with the Fermi level between r²SCAN's band edge and HSE06's. The p-type limit lies beyond r²SCAN's own band edge, so such a state could pin the Fermi level sooner. A hole or an electron in a wide orbital that is made of a band's own states is taken to move with that band's edge from r²SCAN to HSE06. The formation energies above include that change, which is 0.50 eV for S on Ge (+, spin 1/2) and 0.50 eV for Ge on Ag (2+, spin 1/2).", "The remaining notes are on the crystal's structure and ground state.", "The crystal lies 5 meV per atom above another structure of this formula, one from our own calculations in space group Cc."]}, "run_times": {"this_property": ["Our DFT code, r²SCAN single point (12 atoms, 36 k-points): 9 s on 4 vCPUs (AMD EPYC).", "Our DFT code, HSE06 single point with band energies (12 atoms, 64 k-points, bands at 1 k-point): 72 s on 16 vCPUs (AMD EPYC).", "Our DFT code, r²SCAN single point with band energies (12 atoms, 105 k-points, bands at 4 k-points): 18 s on 4 vCPUs (AMD EPYC).", "Our DFT code, r²SCAN DFPT Γ-point phonons, permittivity and Born charges with their ground state (12 atoms, 96 k-points, further k-points of its own for the field's response): 1.7 min on 16 vCPUs (AMD EPYC).", "pydefect, finite-size charge corrections, 71 runs: 2 to 3 s each on 4 vCPUs, summing to 2.5 min.", "Its runs, timed or not, include those on the perfect crystal, and any on an element, but not those behind its hull of competing phases."]}}